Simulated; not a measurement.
{"formula": "Mg2RuIr5B2", "space_group": "P4/mbm", "property": "Mössbauer parameters", "of": {"nucleus": "99Ru"}, "method": {"name": "r²SCAN", "program": "dft", "known_error": "In our tests its isomer shifts missed 11 measured ones by 0.06 mm/s on average, of a range of 1.9."}, "notes": ["The parameters are for atoms at rest. Velocities are for the γ ray of 89.4 keV. The coupling is eQVzz, for the excited level's tabulated quadrupole moment Q of +231 mb (Stone, IAEA, INDC(NDS)-0833, 2021).", "The hyperfine field rests on the calculated magnetic order, leaves out its orbital and dipolar parts, which can be as large, and isn't given as a value. In our tests on two oxides, with parallel spins, it was 0.9 and 2.9 times the measured one.", "The isomer shift is against Ru metal, from the density at the nucleus by a straight line that is fitted to the measured shifts of 11 sites. Four of those are complex ions, which we calculated in salts of our own choice. We haven't compared this nucleus's calculated couplings with measured ones.", "Spin–orbit coupling is left out, which can move the gradients at and beside Ir. In our tests it moved some heavy elements' by next to nothing, and Bi's in Bi₂Se₃ by over half.", "The gradients are those of the magnetic state, whose order, uneven filling of the orbitals or slight distortion can give a site a gradient or an asymmetry that the structure's symmetry forbids.", "The remaining notes are on the crystal's structure and ground state.", "The magnetic orders were compared without spin–orbit coupling, which is strong on Ru, and can change which is lowest.", "r²SCAN can give a metal moments that are too large, or that the real one lacks, and can choose the wrong order."], "caution": "Some of these results are doubtful; see the notes after them.", "values": {"sites": {"Ru": {"isomer_shift_mm_per_s": -0.01, "quadrupole_coupling_mm_per_s": 0.29, "Vzz_1e21_V_per_m2": 3.73, "asymmetry": 0, "Vzz_axis": "along c (towards a neighbouring Ru)", "contact_hyperfine_field_T": null}}}, "structure": {"cell": {"a": 9.545, "c": 2.902}, "sites": [["Mg", "4g", 0.1774, 0.6774, 0], ["Ru", "2a", 0, 0, 0], ["Ir", "2c", 0, 0.5, 0.5], ["Ir", "8j", 0.0721, 0.2203, 0.5], ["B", "4g", 0.3773, 0.8773, 0]], "relaxed_in": "r²SCAN", "starting_structure": "a calculated one from the Alexandria database"}, "ground_state": {"method": "r²SCAN", "program": "dft", "energy_above_hull_meV_per_atom": 45, "magnetic_order": "antiferromagnetic"}, "notes_on_the_results": {"notes": ["At Ru, a coarser mesh of k-points changes the quadrupole coupling by 0.02 mm/s.", "At Ru the calculation gives a contact hyperfine field of size 30.0 T.", "By Löwdin's projections, Ru's d orbitals hold 7.10 electrons, and dxy + dx²−y² − (dxz + dyz)/2 − dz² is +0.16, with z along the axis of Vzz. These counts move charge from anions to cations, so they compare only between sites with like neighbours, and to about 0.03 electron. A positive imbalance makes Vzz more positive, but uneven p orbitals, which aren't counted, often outweigh it.", "The remaining notes are on the crystal's structure and ground state.", "Spin–orbit coupling takes the ground state's density of states at the Fermi level from 0.28 to 0.35 per eV per atom."]}, "run_times": {"this_property": ["r²SCAN single point with electric field gradients, 2 runs (40 atoms, spin-polarised): 73 s (90 k-points) and 1.9 min (192 k-points) on 16 vCPUs (Intel Xeon).", "r²SCAN single point (40 atoms, 180 k-points, spin-polarised): 2.1 min on 16 vCPUs (Intel Xeon).", "Together these used 83 vCPU-minutes."]}}